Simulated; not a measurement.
{"formula": "Fr2KGdF6", "space_group": "P-1", "property": "refractive index and optical absorption", "method": {"name": "r²SCAN by independent particles, moved to HSE06's gap, without excitons, local fields, phonons or spin–orbit coupling", "program": "dft", "known_error": "We have no test on magnets, and in our tests on 54 other crystals with direct gaps over 1.2 eV, it missed the refractive index measured below the gap by 3% on average."}, "notes": ["In a magnet one shift for all transitions is crude, and those within an ion's own shell, which colour many such crystals, are missing. r²SCAN misplaces the f levels of Gd, so the transitions from or to them are unreliable.", "Spin–orbit coupling, which is left out, narrows the band gap by an estimated 0.18 eV, and may move the onsets by as much.", "The onsets rest on HSE06's gap, which is too narrow in such halides, and leave out excitons, which lower a real edge and so take back part of that error. In our tests on five, that gap lay from 1.5 eV under the measured edge of absorption to 0.3 above it.", "The remaining notes are on the crystal's structure and ground state.", "The crystal's structure is within 0.1 Å of space group I4/m.", "Nearly all the compounds of Fr from which the hull is built are copies of like elements' compounds, so a missing competing phase is likelier than usual.", "The gap of a halide in r²SCAN is typically 25 to 35% too narrow, by our tests.", "With spin–orbit coupling a gap in r²SCAN is usually too narrow, so it needn't be nearer the real one than the gap without.", "r²SCAN can choose the wrong magnetic order, or give one to a crystal that really has none."], "caution": "The crystal's structure or ground state is in some doubt; see the notes after the results.", "values": {"refractive_index_at_long_wavelengths": 1.51, "electronic_permittivity": 2.27, "refractive_index_at_589_nm": 1.51, "birefringence_at_long_wavelengths": 0.0, "birefringence_at_589_nm": 0.0, "abbe_number": 90, "onset_of_direct_absorption_at_1_per_μm_eV": 8.77, "onset_above_band_gap_eV": 0.87, "onset_of_direct_absorption_at_10_per_μm_eV": 9.12, "direct_absorption_at_589_nm_per_μm": 0, "efficiency_of_an_ideal_solar_cell_0.5_μm_thick_by_direct_absorption_percent": 0.0}, "structure": {"cell": {"a": 6.766, "b": 6.766, "c": 6.773, "alpha": 60.06, "beta": 60.07, "gamma": 90}, "sites": [["Fr", "2i", 0.2499, 0.7499, 0.5], ["K", "1a", 0, 0, 0], ["Gd", "1e", 0.5, 0.5, 0], ["F", "2i", 0.2515, 0.2862, 1.0005], ["F", "2i", 0.2672, 0.272, 0.4618], ["F", "2i", 0.2888, 0.7506, 0.9953]], "relaxed_in": "r²SCAN", "starting_structure": "a guess, made by putting other elements into another crystal's structure, with its cell estimated from like compounds, by learned potentials and a fit to DFT's volumes"}, "ground_state": {"method": "r²SCAN", "program": "dft", "energy_above_hull_meV_per_atom": 0, "magnetic_order": "ferromagnetic", "kind_of_order_is_decided_in_this_method": false}, "notes_on_the_results": {"notes": ["Every transition is moved up by 1.75 eV, which makes the least direct gap 7.89 eV, as in HSE06. That is also its band gap.", "The transition across r²SCAN's least direct gap, at Γ, is allowed: its Kane energy 2|p|²/m is 1.33 eV, as a mean over polarisations. That is summed over the 3 transitions within about 0.03 eV of the lowest.", "Direct absorption that is under 1 per μm, but can still matter in a thick piece, begins at the least direct gap of 7.89 eV.", "Some polarisation reaches 1 per μm at 8.67 eV, and at 8.83 eV all of them do, a spread of 0.16 eV. The first polarisation lies at 55° from c and the last at 35° from c, 90° apart.", "Up to 15 eV, the mean ε₂, smoothed by 0.1 eV, has peaks of 1.9 at 10.3 eV, 2.8 at 11.8 eV and 3.0 at 14.0 eV.", "The remaining notes are on the crystal's structure and ground state.", "The magnetic order is undecided, since the lowest states are too close to rank with confidence."]}, "run_times": {"this_property": ["HSE06 single point with band energies (10 atoms, 3×3×3 k-mesh, bands at 7 k-points, spin-polarised): 34 s on 16 vCPUs (Intel Xeon).", "r²SCAN single point with independent-particle optics, 2 runs (10 atoms, 6×6×6 k-mesh, spin-polarised): 1.9 min (1 k-point for the optics, 39 empty bands) and 13 min (57 empty bands, k·p interpolation between the k-points) on 16 vCPUs (Intel Xeon).", "Together these used 4.1 vCPU-hours."]}}